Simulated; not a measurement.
{"formula": "RbK2TiCl6", "space_group": "P1", "property": "orbital make-up of the electronic states", "method": {"name": "r²SCAN+U+rVV10 (U = 1.4 eV on Ti), with Löwdin's projections of the states", "program": "our DFT code", "known_error": "In our tests on eleven compounds of Cr to Ni, VASP's U, which acts on other orbitals than our DFT code's, gave the d states 1 to 9 points more of the valence edge, in one made the lowest empty state another band's, and moved the d states' centre up by up to 0.4 eV and the anion's p down by up to 0.6 in the five where those were compared, while another choice of orbitals often changes a share by 10 to 60% of itself."}, "notes": ["Our DFT code projects the states on free atoms' orbitals, made orthogonal by Löwdin's method, and our own script averages over energy, so counts and shares are approximate.", "A shell's centre is the mean energy of the middle 80% of its filled states, over all its element's atoms, and its marks are the means around their 10% and 90% points. Its count includes its share of the bonds, so a formally empty shell has one too.", "Energies are from the valence-band top, and states are counted down to −17 eV. A shell may have gaps between its marks, so its centre is a mean and needn't be a level. Weight in a distant band can pull a mark far out, and the centre too.", "The U lowers the filled states of the shell that it acts on and raises the empty ones, so these figures depend on its size.", "The shares of the highest filled and the lowest empty state are means over any states that are degenerate with them. Those within 0.3 eV can differ, since a flatter band nearby can outweigh that state.", "The rest of the states lies in shells that aren't named, such as most elements' outer s, or in no orbital, as between the atoms. Most metals' empty p shells aren't projected on, so their neighbours' counts and shares take in part of that weight.", "These states are calculated without spin–orbit coupling, which would split Rb 4p.", "The remaining notes are on the crystal's structure and ground state.", "In our tests on five chlorides and bromides, the gap in r²SCAN with a U was up to 1.5 eV too narrow.", "r²SCAN+U+rVV10 can choose the wrong magnetic order, or give one to a crystal that really has none.", "A U can give moments to a compound with one d electron that really has none, as it does the metal SrVO₃, and VO₂, whose ions really pair.", "With a U, an order of the d orbitals can distort a crystal far more than it really does."], "caution": "The crystal's structure or ground state is in some doubt; see the notes after the results.", "values": {"filled_shells": {"Rb 4p": {"electrons_per_atom": 6.0, "centre_eV": -10.14, "lower_mark_eV": -10.2, "upper_mark_eV": -10.1}, "K 3p": {"electrons_per_atom": 6.0, "centre_eV": -13.01, "lower_mark_eV": -13.1, "upper_mark_eV": -12.9}, "Ti 3d": {"electrons_per_atom": 2.4, "centre_eV": -2.5, "lower_mark_eV": null, "upper_mark_eV": 0.0}, "Cl 3p": {"electrons_per_atom": 5.6, "centre_eV": -2.82, "lower_mark_eV": -3.8, "upper_mark_eV": -1.9}}, "shares_within_0.3_eV_of_the_valence_band_top_percent": {"Ti 3d": 77, "Cl 3p": 21, "the rest": 2}, "shares_within_0.3_eV_of_the_conduction_band_bottom_percent": {"Ti 3d": 87, "Cl 3p": 10, "the rest": 3}, "shares_of_the_highest_filled_state_percent": {"Ti 3d": 76, "Cl 3p": 23, "the rest": 2}, "shares_of_the_lowest_empty_state_percent": {"Ti 3d": 86, "Cl 3p": 10, "the rest": 4}, "other_spins_edge_below_the_valence_band_top_eV": 1.8, "other_spins_edge_above_the_conduction_band_bottom_eV": 0.63, "top_and_bottom_have_opposite_spins": false}, "structure": {"cell": {"a": 7.517, "b": 7.522, "c": 7.596, "alpha": 119.64, "beta": 90.18, "gamma": 119.6}, "sites": [["Rb", "1a", 0, 0, 0], ["K", "1a", 0.2108, 0.4253, 0.6373], ["K", "1a", 0.7233, 0.4474, 0.1697], ["Ti", "1a", 0.5074, 0.0147, 0.5235], ["Cl", "1a", 0.1859, 0.58, 0.308], ["Cl", "1a", 0.3135, 0.1465, 0.7582], ["Cl", "1a", 0.395, 0.117, 0.3051], ["Cl", "1a", 0.6081, 0.926, 0.7605], ["Cl", "1a", 0.7228, 0.9128, 0.3057], ["Cl", "1a", 0.8316, 0.4443, 0.7607]], "relaxed_in": "r²SCAN+U+rVV10 (U = 1.4 eV on Ti)", "starting_structure": "a calculated one from the Alexandria database"}, "ground_state": {"method": "r²SCAN+U+rVV10", "program": "our DFT code", "energy_above_hull_meV_per_atom": 52, "magnetic_order": "ferromagnetic", "kind_of_order_is_decided_in_this_method": false}, "notes_on_the_results": {"notes": ["Part of Ti 3d lies far down, among the s bands, which pull its lower mark down to −6.8 eV, so that isn't given as a value.", "The highest energy at which Rb 4p holds most of the states is −10.07 eV, and the next band begins 5.45 eV above that. The highest energy at which K 3p holds most of the states is −12.92 eV, and the next band begins 2.70 eV above that.", "The remaining notes are on the crystal's structure and ground state.", "The crystal's structure is within 0.1 Å of space group R3.", "The crystal's relaxation began in space group R3 with 10 atoms in the primitive cell, and didn't keep that symmetry.", "The magnetic order is undecided, since the lowest states are too close to rank with confidence. The spins lie 7.5 Å or more apart and hardly couple, so they would be paramagnetic at all but the lowest temperatures.", "The electrons with a U may settle in several states, and this is the lowest that a search found in this cell."]}, "run_times": {"this_property": ["Our DFT code, r²SCAN+U+rVV10 single point with density of states (10 atoms, 80 k-points, 891-point k-mesh for the density of states, spin-polarised): 4.8 min on 16 vCPUs (Intel Xeon)."]}}